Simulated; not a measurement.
{"property": "core-level binding energies and their shifts (XPS)", "surface": "dried amorphous SiO₂, with strained, exposed Si and 1.4 free OH per nm²", "species": "MgCp2 (bis(cyclopentadienyl)magnesium), after a reaction on the surface. It is split into C5H5Mg (bonded to the surface's O) and C5H5 (bonded to the surface's Si). Within the adsorbate 5 Mg–C bonds opened. Within the slab 1 Si–O bond opened.", "structure_from": "r²SCAN+rVV10 in our DFT code relaxed it, after a search with a learned potential. That search was for the whole adsorbate and met this product on the way, so other products may lie lower, and the barrier to it wasn't calculated.", "series": ["Core levels of the products of the adsorption of the compounds MCp2 on dried amorphous SiO₂, with strained, exposed Si and 1.4 free OH per nm², changing the central atom M", "Core levels of the products of the adsorption of MgCp2 on amorphous SiO₂, changing how the surface is ended"], "slab": "The slab was cut from a glass that the learned potential PET-MAD-S 1.6 quenched from the melt, and that r²SCAN+rVV10 relaxed to zero stress. Its lower part is held, and the cut bonds there are capped with H or OH. That potential chose which silanols to condense, and annealed the top, and r²SCAN+rVV10 then chose among several forms. Here its cell has 58 O, 29 Si, 18 H, Mg and 10 C in all, on 1.45 nm², which makes 0.69 of the added species per nm². This is one patch of 1.5 nm² of one glass, whose sites differ from each other and from other patches'. It has strained small rings, and hollows about 5 Å deep. Its two silanols are a vicinal pair, with no hydrogen bond. One top Si is strongly flattened, and may be unusually reactive. The clean face is metastable, as a rearranged form of a slab of 95 atoms lies about 2.4 eV lower in r²SCAN+rVV10.", "definition": "A binding energy is the energy that takes one electron out of that atom's core shell, with the other electrons relaxed and the nuclei held, as in the main line of an X-ray photoelectron spectrum (XPS). It counts from the clean face's vacuum level, with the substrate's own lines held where they are on the clean face, as spectra are aligned in practice. A measured spectrum counts from the sample's Fermi level, and so lies several eV lower, so it's the distances between the lines here, the substrate's included, that compare with one. A shift is this line less the other, so that a positive one is a higher binding energy. Its initial-state part is the change in the depth of the shell's Kohn–Sham level without a hole, and its final-state part is the rest, which is negative where the hole is better screened. Satellites, multiplets and vibrations are left out.", "method": "Plane-wave PAW DFT in VASP 6.6.1, in r²SCAN, HSE06 and PBEsol, all on that one structure, with a cutoff of 450 eV, real-space projectors, Gaussian smearing of 0.05 eV, the Γ point, and the Coulomb kernel cut off across the vacuum. The PAW files are O, Si_GW, H, Mg_GW and C. Each energy is the difference of two self-consistent total energies, with and without the hole (ΔSCF). The hole is spherical and has no spin, and the rest of the core is frozen. The runs have no spin. The electron leaves the slab. Our own classical correction turns the thin slab, with a hole in every cell, into a thick solid with one hole. It treats the hole as a charge in a layered dielectric (after Komsa and Pasquarello, Phys. Rev. Lett. 110, 095505, 2013), whose permittivity is the slab's own answer to a field in r²SCAN. With a hole the bands' fillings are held, with few or no empty bands, so VASP's warnings of too few bands and of their order are expected. The energy is minimised until a step gains under 3 meV, or for at most 16 steps (twice, if those still gain over 30), in PBEsol from the ground state's orbitals, and then in each other functional from the last one's. That aims at the state which grows out of the ground state, though where the hole pulls an empty level down, electrons can drift into it. Charges are Bader's, from critic2, and count the hole's own. They're only a rough guide to a shift, since a hole makes its atom's basin swell, and the border between two atoms of one element moves easily. So a species' gain of Bader electrons overstates what the hole draws from the slab, most of all where its atom is bonded to the surface. A bond here is a distance within about 0.4 Å of the sum of two covalent radii.", "scale": "The calculation gives only differences, so each functional is made to match one measured line of each element, which no shift depends on: Mg 2p3/2 at 49.5 eV from the Fermi level in magnesium (as given by the X-Ray Data Booklet), with HSE06 made to match r²SCAN on MgCp2 gas instead; C 1s at 290.84 eV in CH4 gas (as given by Wang and Chong, 2025); Si 2p3/2 at 107.1 eV in SiH4 gas (our estimate from the 107.3 eV that Ozaki et al., 2016 give for Si 2p, which we take for the doublet's centre); O 1s at 539.9 eV in H2O gas (as given by Ozaki et al., 2016). ", "known_errors": "Our lab check was on OH, water and small molecules on oxides, half of them on TiO₂. r²SCAN missed 14 measured shifts between two lines of one element in one sample by 0.30 eV on average, or 11% of their mean size (HSE06 by 0.31 eV and PBEsol by 0.29 eV), and by 1.1 at most, and had the right sign in 14 of the 14 of 0.2 eV or more. It missed 4 distances between lines of unlike elements by 0.34 eV on average, or 0.16% (HSE06 by 0.26 eV and PBEsol by 0.53 eV), and by 0.5 at most. That met our own marks. It had no case like this one, with such a species on this sort of substrate, so these values' errors may be larger. The scale of Mg is set in a metallic crystal, and carries over to other materials less well. On such scales r²SCAN's binding energies of gases were off from measurements by -0.1 to +0.1 eV for Sn, -1.2 to -0.3 eV for Ti, -1.1 to -0.3 eV for Cr, +0.3 to +0.4 eV for Fe and +0.2 to +0.9 eV for Co (at most 0.3%), and no other element was tested. A distance between such a line and another element's has that error too, and shifts between like compounds should be surer. On the molecules by which we chose the PAW files, r²SCAN's shifts differed on average from those of all-electron PySCF, whose whole core relaxes, by 0.29 eV for Mg (12%; 4 molecules; 0.07 eV in the final-state part alone), 0.05 eV for C (1%; 10 molecules; 0.03 eV in the final-state part alone), 0.18 eV for Si (7%; 6 molecules; 0.11 eV in the final-state part alone) and 0.03 eV for O (2%; 8 molecules; 0.05 eV in the final-state part alone). In tests on a few insulators and semiconductors, a line moved by 0.03 eV on average and 0.16 at most with the holes twice as far apart, at the same coverage (21 holes, in PBEsol); by 0.03 eV on average and 0.10 at most with a thicker slab (9 holes, in PBEsol); by 0.01 eV on average and 0.08 at most with a finer k-mesh (15 holes, in PBEsol); by 0.03 eV on average and 0.13 at most with a cutoff of 600 eV and exact projectors (9 holes, in r²SCAN). Between our thin slabs of one compound, the distance of the substrate's own lines from each other varies by up to about 0.4 eV (0.7 in SrTiO₃). No shift of a surface species from a free molecule was checked against measurements, and such a one also has the error of the face's vacuum level. The lines are for this coverage, and include the field of the species in the other cells. In three PBEsol tests outside metals, a quarter of the coverage moved a line by 0.14 to 0.37 eV, or 14 to 27% of the species' change to the vacuum level. A line also depends on its structure: bonds 0.02 Å shorter moved one molecule's Hf 4f by 0.22 eV.", "substrate": {"about": "Its own lines are of a hole on one atom near the clean slab's middle, which is only 5 Å under its outermost atoms, moved by their initial-state shifts to the mean of that element's atoms there.", "binding_energy_eV": {"Si 2p3/2": {"r²SCAN": 108.81, "HSE06": 108.85, "PBEsol": 108.57}, "O 1s": {"r²SCAN": 538.17, "HSE06": 538.16, "PBEsol": 538.18}}, "standard_deviation_of_those_atoms'_levels_in_r²SCAN_eV": {"Si": 0.18, "O": 0.16}, "electronic_permittivity_in_the_slab's_middle_in_r²SCAN": 2.3, "change_of_the_vacuum_level_from_the_clean_face's_in_r²SCAN_eV": -0.44}, "lines": [{"line": "Mg 2p3/2", "atom": "Mg1", "which_is": "Mg in C5H5Mg, bonded to 5 C, and to O of the surface", "atoms_like_it_with_itself": 1, "bond_lengths_ang": {"C": [2.28, 2.29, 2.3, 2.31, 2.32], "surface O": [1.83]}, "height_over_the_clean_face's_outermost_heavy_atom_ang": 0.7, "binding_energy_eV": {"r²SCAN": 57.08, "HSE06": 57.18, "PBEsol": 56.95}, "shifts": [{"from": "free MgCp2's Mg bonded to 10 C", "eV": {"r²SCAN": 0.42, "HSE06": 0.52, "PBEsol": 0.45}, "initial-state_part_in_r²SCAN_eV": 0.75, "final-state_part_in_r²SCAN_eV": -0.33}], "in_r²SCAN": {"bader_charge_without_and_with_the_hole_e": [1.67, 2.15], "species'_gain_of_bader_electrons_with_the_hole": 0.16, "correction_for_the_hole's_images_already_included_eV": 2.47}}, {"line": "C 1s", "atom": "C2", "which_is": "C in C5H5, bonded to H and 2 C, and to Si of the surface", "atoms_like_it_with_itself": 1, "bond_lengths_ang": {"H": [1.1], "C": [1.48, 1.48], "surface Si": [1.87]}, "height_over_the_clean_face's_outermost_heavy_atom_ang": 0.1, "binding_energy_eV": {"r²SCAN": 290.31, "HSE06": 290.39, "PBEsol": 290.42}, "shifts": [{"from": "free MgCp2's C bonded to H, 2 C and Mg", "eV": {"r²SCAN": 0.34, "HSE06": 0.38, "PBEsol": 0.33}, "initial-state_part_in_r²SCAN_eV": 0.85, "final-state_part_in_r²SCAN_eV": -0.51}], "in_r²SCAN": {"bader_charge_without_and_with_the_hole_e": [-0.7, -1.45], "species'_gain_of_bader_electrons_with_the_hole": 0.19, "correction_for_the_hole's_images_already_included_eV": 2.34}}, {"line": "C 1s", "atom": "C3", "which_is": "C in C5H5Mg, bonded to H, 2 C and Mg", "atoms_like_it_with_itself": 5, "bond_lengths_ang": {"H": [1.08], "C": [1.42, 1.42], "Mg": [2.31]}, "height_over_the_clean_face's_outermost_heavy_atom_ang": 2.8, "binding_energy_eV": {"r²SCAN": 290.25, "HSE06": 290.32, "PBEsol": 290.33}, "shifts": [{"from": "free MgCp2's C bonded to H, 2 C and Mg", "eV": {"r²SCAN": 0.27, "HSE06": 0.31, "PBEsol": 0.25}, "initial-state_part_in_r²SCAN_eV": 0.75, "final-state_part_in_r²SCAN_eV": -0.48}], "in_r²SCAN": {"bader_charge_without_and_with_the_hole_e": [-0.24, -1.28], "species'_gain_of_bader_electrons_with_the_hole": 0.07, "correction_for_the_hole's_images_already_included_eV": 2.58}}, {"line": "C 1s", "atom": "C4", "which_is": "C in C5H5, bonded to H and 2 C", "atoms_like_it_with_itself": 4, "bond_lengths_ang": {"H": [1.08], "C": [1.36, 1.45]}, "height_over_the_clean_face's_outermost_heavy_atom_ang": 1.3, "binding_energy_eV": {"r²SCAN": 290.08, "HSE06": 290.15, "PBEsol": 290.12}, "shifts": [{"from": "free MgCp2's C bonded to H, 2 C and Mg", "eV": {"r²SCAN": 0.11, "HSE06": 0.14, "PBEsol": 0.04}, "initial-state_part_in_r²SCAN_eV": 0.74, "final-state_part_in_r²SCAN_eV": -0.63}], "in_r²SCAN": {"bader_charge_without_and_with_the_hole_e": [-0.17, -1.21], "species'_gain_of_bader_electrons_with_the_hole": 0.12, "range_of_the_like_atoms'_initial-state_shifts_from_this_one_eV": [-0.09, 0.11], "correction_for_the_hole's_images_already_included_eV": 2.4}}, {"line": "Si 2p3/2", "atom": "Si5", "which_is": "surface Si bonded to 3 O, and to C of the species", "atoms_like_it_with_itself": 1, "bond_lengths_ang": {"O": [1.62, 1.63, 1.64], "species C": [1.87]}, "height_over_the_clean_face's_outermost_heavy_atom_ang": -1.4, "binding_energy_eV": {"r²SCAN": 108.18, "HSE06": 108.22, "PBEsol": 108.01}, "shifts": [{"from": "the substrate's own line", "eV": {"r²SCAN": -0.63, "HSE06": -0.63, "PBEsol": -0.56}, "initial-state_part_in_r²SCAN_eV": -0.29, "final-state_part_in_r²SCAN_eV": -0.34}], "in_r²SCAN": {"bader_charge_without_and_with_the_hole_e": [3.12, 2.96], "correction_for_the_hole's_images_already_included_eV": 2.25}}, {"line": "O 1s", "atom": "O6", "which_is": "surface O bonded to Si, and to Mg of the species", "atoms_like_it_with_itself": 1, "bond_lengths_ang": {"Si": [1.58], "species Mg": [1.83]}, "height_over_the_clean_face's_outermost_heavy_atom_ang": -0.8, "binding_energy_eV": {"r²SCAN": 536.22, "HSE06": 536.16, "PBEsol": 536.29}, "shifts": [{"from": "the substrate's own line", "eV": {"r²SCAN": -1.95, "HSE06": -2.0, "PBEsol": -1.89}, "initial-state_part_in_r²SCAN_eV": -1.67, "final-state_part_in_r²SCAN_eV": -0.28}], "in_r²SCAN": {"bader_charge_without_and_with_the_hole_e": [-1.6, -0.86], "correction_for_the_hole's_images_already_included_eV": 2.28}}], "agreement_of_the_functionals": {"shifts_whose_sign_they_agree_on": 5, "shifts_whose_sign_they_disagree_on": 0, "other_shifts_within_0.1_eV_of_zero_in_one_or_more": 1, "their_mean_span": "0.08 eV, or 13% of the shifts' mean size"}, "clean_face's_top_atoms'_binding_energies_in_r²SCAN_eV": ["O bonded to H and Si, 0.3 Å deep: 538.64", "Si bonded to 4 O, 1.1 Å deep: 109.34", "O bonded to 2 Si, 1.6 Å deep: 537.91"], "structure": {"about": "In Å, with z along the outward normal. The atoms with lines are numbered, and the rest of the species and the slab's nearest atoms follow.", "cell_ang": [[12.048, 0.0, 0.0], [-0.184, 12.041, 0.0], [0.0, 0.0, 24.0]], "atoms": ["Mg1 0.00 0.00 0.00", "C2 3.53 3.40 -0.51", "C3 -0.94 -0.25 2.10", "C4 4.36 1.57 0.62", "Si5 2.56 3.09 -2.08", "O6 -0.49 1.01 -1.44", "C 4.97 3.24 -0.83", "C 5.43 2.14 -0.17", "C 3.24 2.32 0.47", "H 5.52 3.89 -1.49", "H 6.44 1.76 -0.21", "H 4.46 0.69 1.24", "H 2.28 2.17 0.94", "H 3.23 4.42 -0.22", "C 0.28 0.45 2.26", "C -0.65 -1.53 1.57", "C 0.76 -1.63 1.40", "C 1.33 -0.40 1.82", "H 0.39 1.45 2.65", "H -1.92 0.12 2.35", "H -1.36 -2.31 1.35", "H 1.29 -2.49 1.02", "H 2.39 -0.17 1.84", "Si -1.64 1.90 -2.04", "O 3.11 4.13 -3.19", "O 1.02 3.57 -1.84", "O 2.76 1.55 -2.62", "O 8.95 1.26 -1.59", "O -1.49 3.49 -1.52", "O -1.67 1.82 -3.72", "O 6.80 -0.47 -1.69", "O -0.31 -3.48 -0.98", "H -1.25 -3.59 -1.11", "O 6.23 4.05 -4.34", "O 4.44 -4.87 -0.80", "Si 2.80 4.57 -4.70", "Si 7.89 0.46 -2.53", "O 2.16 -3.94 -1.50", "Si 3.76 0.80 -3.67", "O 7.12 1.66 -3.30", "O 0.41 0.36 -4.42", "Si -0.28 4.52 -1.98", "O 4.73 1.92 -4.27", "O 0.40 2.99 -4.62", "Si 6.25 2.41 -4.43", "Si -0.47 1.64 -4.81", "H 5.33 -4.73 -0.49"]}, "run_times": ["the ground state of a slab in VASP, in PBEsol and then r²SCAN and then HSE06, with its answer to a field (116 atoms): 959 s on 16 vCPUs (AMD EPYC).", "a core hole of a slab in VASP, in PBEsol and then r²SCAN and then HSE06, 6 runs (116 atoms): 426 to 932 s each on 16 vCPUs (AMD EPYC, Intel Xeon)."]}